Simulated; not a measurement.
{"formula": "Tl2Y2HfSe6", "space_group": "C2/m", "property": "relaxed structure and formation energy", "method": {"name": "r²SCAN+rVV10", "program": "our DFT code"}, "notes": ["A learned potential took the relaxation's first steps, and DFT finished it. No distortion of lower symmetry was looked for, except any that an order of spins or orbitals brings, so the crystal may be unstable against one.", "The values with spin–orbit coupling rest on a further run, with no atom moved. All the others leave it out. In our tests on six compounds, our DFT code and VASP differed by 0.01 eV per atom on average in the coupling's effect on the formation energy.", "The hull is built from a list of measured and predicted phases of these elements, in the same method. Most of those were relaxed by a learned potential and then loosely by DFT, which in a few left the potential's cell as it was.", "In our tests the cohesive energies of 22 transition metals missed by 0.4 eV per atom on average, and a compound carries its elements' errors in proportion.", "Without spin–orbit coupling, which lowers free atoms of Tl, Pb, Bi and Po, the cohesive energy is too high.", "A label such as Se1 counts that element's sites, in the structure's order.", "Our list of phases has no other structure of this formula, so none was compared.", "The gap in r²SCAN+rVV10 is typically 20 to 30% too narrow, by our tests."], "structure": {"cell": {"a": 6.973, "b": 12.04, "c": 8.071, "beta": 107.32}, "sites": [["Tl", "4g", 0, 0.1706, 0], ["Y", "4h", 0, 0.3325, 0.5], ["Hf", "2c", 0, 0, 0.5], ["Se", "4i", 0.2454, 0, 0.2969], ["Se", "8j", 0.2288, 0.1568, 0.7025]], "relaxed_in": "r²SCAN+rVV10", "before_relaxation": {"source": "a calculated one from the Alexandria database", "space_group": "C2/m", "cell": {"a": 7.04, "b": 12.133, "c": 8.215, "beta": 107.16}, "sites": [["Tl", "4g", 0, 0.1702, 0], ["Y", "4h", 0, 0.3323, 0.5], ["Hf", "2c", 0, 0, 0.5], ["Se", "4i", 0.2451, 0, 0.2997], ["Se", "8j", 0.2274, 0.1569, 0.7]]}}, "values": {"formation_energy_eV_per_atom": -1.57, "energy_above_hull_meV_per_atom": 21, "cohesive_energy_eV_per_atom": 4.87, "band_gap_eV": 1.37, "gap_is_direct": false, "least_direct_gap_eV": 2.09, "density_g_per_cm3": 6.36, "volume_Å3_per_atom": 29.4, "magnetic_order": "none", "formation_energy_with_spin_orbit_eV_per_atom": -1.541, "band_gap_with_spin_orbit_eV": 1.32, "least_direct_gap_with_spin_orbit_eV": 1.97, "dimensions_of_bonding": 3, "is_polar": false, "nearest_neighbours_Å": {"Hf–Se": 2.69, "Y–Se": 2.85, "Tl–Se": 3.23}, "neighbours": {"Tl": "6 Se (2 at 3.23, 2 at 3.26 and 2 at 3.31 Å) [TlSe₆ octahedron, angles 72 to 106°]", "Y": "6 Se (4 at 2.85 and 2 at 2.86 Å) [YSe₆ octahedron, angles 84 to 93°]", "Hf": "6 Se (4 at 2.69 and 2 at 2.70 Å) [HfSe₆ octahedron]", "Se1": "1 Hf at 2.70 Å, 2 Y at 2.86 Å and 2 Tl at 3.23 Å", "Se2": "1 Hf at 2.69 Å, 2 Y at 2.85 Å and 2 Tl at 3.26 and 3.31 Å"}, "shortest_distances_of_other_pairs_Å": {"Tl–Tl": 3.98}, "lowest_mixture_of_other_formulas": [{"formula": "TlYSe2", "space_group": "R-3m", "share_of_atoms": 0.727, "formation_energy_eV_per_atom": -1.608, "structure_is_from": "the Materials Project"}, {"formula": "HfSe2", "space_group": "P-3m1", "share_of_atoms": 0.273, "formation_energy_eV_per_atom": -1.545, "structure_is_from": "the Materials Project"}], "energy_above_that_mixture_meV_per_atom": 21}, "notes_on_the_results": {"notes": ["Through its 6 Se, Tl shares edges with 3 Tl, 4 Y and 2 Hf, and corners with 4 Y and 2 Hf. Through its 6 Se, Y shares edges with 4 Tl, 3 Y and 3 Hf, and corners with 4 Tl. Through its 6 Se, Hf shares edges with 4 Tl and 6 Y, and corners with 4 Tl.", "The formation energy is relative to hcp Tl, hcp Y (ferromagnetic in r²SCAN+rVV10, unlike the real metal; the moments lower that metal by about 40 meV per Y atom), hcp Hf and trigonal Se.", "No moments survive from a start with parallel spins.", "The band gap is indirect, from the zone-boundary point k = (0, 0, 0.5) to the zone-boundary point k = (0, 1, 0). The least direct gap lies at the zone-boundary point k = (0, 0, 0.5). Here k is in the reciprocal axes of the conventional cell."], "on_the_method": {"known_error": "On compounds with a large volume per atom in our tests, it missed measured formation enthalpies by 0.06 eV per atom and volumes by 1.7% on average. Its competing phases and elements may have used any of our builds. Put on one zero, their energies agreed within 0.13 meV per atom in nine of ten, but about one magnetic run in fifty ended in another state."}}, "run_times": {"relaxation_and_ground_state": ["The learned potential PET-MAD, first guess at the structure, which DFT may not use (11 atoms): 15 s on 4 vCPUs (AMD EPYC).", "Our DFT code, r²SCAN+rVV10 single point, 2 runs (11 atoms): 20 s (3×3×3 k-mesh) and 25 s (30 k-points, spin-polarised) on 4 vCPUs (Intel Xeon).", "Our DFT code, r²SCAN+rVV10 relaxation, 2 runs (11 atoms): 8 s (108 k-points, 2 steps) and 13 s (30 k-points, 7 steps) on 16 vCPUs.", "Our DFT code, r²SCAN+rVV10 single point with band energies, 2 runs (11 atoms, 30 k-points): 10 s (bands at 57 k-points) and 12 s (bands at 77 k-points) on 16 vCPUs (Intel Xeon).", "Our DFT code, r²SCAN+rVV10 single point with band energies (11 atoms, 30 k-points, bands at 27 k-points): 18 s on 4 vCPUs (Intel Xeon).", "Our DFT code, r²SCAN+rVV10+SOC single point with band energies (11 atoms, 3×3×3 k-mesh, bands at 11 k-points): 15 s on 16 vCPUs (Intel Xeon).", "Together these used 21 vCPU-minutes."]}}